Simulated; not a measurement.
{"formula": "MnB4", "space_group": "Immm", "property": "plasma frequency and Fermi velocity", "method": {"name": "r²SCAN", "program": "The DFT code and BoltzTraP2 26.3.1", "known_error": "In our tests on 28 metals, its plasma frequencies missed the measured ones by 13% in the median and were mostly too high, most of all in the magnets Fe and FeSn, at 1.7 and 2.6 times the measured."}, "notes": ["BoltzTraP2 interpolated the bands from 462 irreducible k-points. The sums over the Fermi surface are at 300 K, without spin–orbit coupling. The plasma frequency is Drude's, unscreened. All electrons are taken to have one mean free path λ, which isn't calculated. Correlations that make electrons heavier are left out.", "These are the figures of the magnetic order that is given, and can change much with that order.", "The remaining notes are on the crystal's structure and ground state.", "A real form can lie above another if it is made at high pressure or temperature. DFT can also misrank two forms, as r²SCAN puts rutile above anatase, and hcp Co above bcc.", "r²SCAN can give a metal moments that are too large, or that the real one lacks, and can choose the wrong order."], "caution": "The crystal's structure or ground state is in some doubt; see the notes after the results.", "structure": {"cell": {"a": 2.948, "b": 4.618, "c": 5.346}, "sites": [["Mn", "2a", 0, 0, 0], ["B", "8l", 0, 0.2033, 0.3406]], "relaxed_in": "r²SCAN", "starting_structure": "a calculated one from the Materials Project"}, "values": {"plasma_frequency_eV": 2.66, "rms_fermi_velocity_1e5_m_per_s": 5.97, "resistivity_times_mean_free_path_1e-16_ohm_m2": 43.3, "lowest_plasma_frequency_eV": 1.57, "highest_plasma_frequency_eV": 3.23, "resistivity_times_mean_free_path_along_best_axis_1e-16_ohm_m2": 30.2, "resistivity_times_mean_free_path_along_worst_axis_1e-16_ohm_m2": 90.6}, "ground_state": {"method": "r²SCAN", "program": "dft", "energy_above_hull_meV_per_atom": 12, "magnetic_order": "antiferromagnetic"}, "notes_on_the_results": {"notes": ["The plasma frequency is 3.23 eV along c, 2.88 along b and 1.57 along a, with a root mean square of 2.66.", "The resistivity times λ is 30.2 × 10⁻¹⁶ Ω m² along c, 40.0 along b and 90.6 along a, with a harmonic mean of 43.3.", "The remaining notes are on the crystal's structure and ground state.", "The crystal lies 12 meV per atom above another structure of this formula, one from the Materials Project in space group Pnnm."]}, "run_times": {"this_property": ["r²SCAN single point with band energies, 3 runs (10 atoms, 1,296 k-points, spin-polarised): from 11 s (bands at 168 k-points) to 14 s (bands at 462 k-points) on 16 vCPUs (AMD EPYC), summing to 37 s.", "BoltzTraP2, band interpolation and Boltzmann transport, 2 runs (10 atoms, 4 bands): 6 s (168 irreducible k-points) and 6 s (462 irreducible k-points) on 4 vCPUs (AMD EPYC).", "Together these used 11 vCPU-minutes."]}}